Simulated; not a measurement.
{"formula": "SrCu4F12", "space_group": "Im-3", "property": "band gap", "method": {"name": "HSE06, without phonons or spin–orbit coupling", "program": "dft", "known_error": "In our tests HSE06 left no gap in two magnets that are measured to have one of about 1 eV or more."}, "notes": ["The calculation keeps the crystal's symmetry, so it could miss a gap that needs orbitals or charges to order, or atoms to pair.", "The remaining notes are on the crystal's structure and ground state.", "Without a U, r²SCAN can turn an insulating oxide or halide with moments into a metal.", "r²SCAN can give a metal moments that are too large, or that the real one lacks, and can choose the wrong order."], "caution": "The crystal's structure or ground state is in some doubt; see the notes after the results.", "structure": {"cell": {"a": 7.642}, "sites": [["Sr", "2a", 0, 0, 0], ["Cu", "8c", 0.25, 0.25, 0.25], ["F", "24g", 0, 0.215, 0.2648]], "relaxed_in": "r²SCAN", "starting_structure": "a calculated one from the Open Quantum Materials Database"}, "values": {"band_gap_eV": 0.0}, "ground_state": {"method": "r²SCAN", "program": "dft", "energy_above_hull_meV_per_atom": 0, "band_gap_eV": 0.0, "magnetic_order": "antiferromagnetic"}, "notes_on_the_results": {"notes": ["The bands touch, cross or nearly do, so any gap is under 0.05 eV.", "The band edges aren't followed once the gap has closed, so how far the bands overlap or have crossed is unknown.", "The remaining notes are on the crystal's structure and ground state.", "In its magnetic order, a distortion strains the crystal by up to 2.5% and shifts atoms by up to 0.04 Å, which is averaged out in the structure that is given."]}, "run_times": {"this_property": ["HSE06 single point with band energies, 2 runs (17 atoms, 4×4×4 k-mesh, bands at 4 k-points, spin-polarised): 69 to 77 s each on 16 vCPUs (AMD EPYC).", "PBEsol+U single point, 2 runs (17 atoms, 16 k-points, spin-polarised): 10 to 11 s each on 4 vCPUs (AMD EPYC).", "PBEsol+U search for the lowest filling of the orbitals (17 atoms, 16 k-points, spin-polarised, light settings): 62 s on 4 vCPUs (AMD EPYC).", "Together these used 44 vCPU-minutes."]}}